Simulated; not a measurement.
{"formula": "Y3Si6N11", "space_group": "P4bm", "property": "large polarons", "method": {"name": "r²SCAN, by Fröhlich's model and Feynman's solution of it, from the band masses, the Born charges and the vibrations at Γ", "program": "dft", "known_error": "In our tests on six simple semiconductors and halides, the electrons' coupling lay within 20% of the value that follows from measurements in five (listed by Devreese, arXiv:cond-mat/0004497) and was half of it in CuCl (whose measured phonon we took from memory), and holes, edges of d or f bands and compounds of Pb, Bi or Po weren't tested."}, "notes": ["Masses are in electron masses, at the polar phonons' energy from each band edge, and α is the Fröhlich coupling. The model leaves out short-range forces, which can trap a carrier whatever its α.", "The remaining notes are on the crystal's structure and ground state.", "The gap in r²SCAN is typically 20 to 30% too narrow, by our tests."], "structure": {"cell": {"a": 9.9, "c": 4.85}, "sites": [["Y", "2a", 0, 0, 0], ["Y", "4c", 0.1826, 0.6826, 0.0128], ["Si", "4c", 0.3809, 0.8809, 0.07], ["Si", "8d", 0.0798, 0.2083, 0.5579], ["N", "2b", 0.5, 0, 0.1012], ["N", "4c", 0.3476, 0.8476, 0.7218], ["N", "8d", 0.0791, 0.2235, 0.2036], ["N", "8d", 0.0793, 0.8189, 0.6799]], "relaxed_in": "r²SCAN", "starting_structure": "a calculated one from the Materials Project"}, "values": {"electron_frohlich_coupling": null, "electron_polaron_binding_meV": null, "electron_polaron_mass_m_e": null, "hole_frohlich_coupling": 2.64, "hole_polaron_binding_meV": 187, "hole_polaron_mass_m_e": 2.9, "mean_longitudinal_polar_phonon_meV": 69}, "ground_state": {"method": "r²SCAN", "program": "dft", "energy_above_hull_meV_per_atom": 0, "magnetic_order": "none"}, "notes_on_the_results": {"notes": ["ε∞ is 4.83 and ε₀ is 13.7, and 1/ε∞ − 1/ε₀, as a mean over directions, is 0.133. The longitudinal polar modes that screen most lie between 30 and 134 meV. One mean stands for them only roughly.", "Electrons, at Γ: the conductivity mass is 2.3, and α uses ⟨√m⟩² = 2.4, over 2 bands. Summed over the polar modes, α is 3.07, and with a mean phonon of 69 meV the length √(ħ/2mω) is 4.8 Å. The polaron is bound by 220 meV, and its mass is 4.4. The bands' mixing, which is left out, would make the polaron heavier. By direction and band, the masses run from about 1.7 to 7.0 or more, so one mass stands for them only roughly. So heavy a carrier, with so short a length, may really be a small polaron, which this model doesn't describe. None of these numbers for the electrons counts as a value, since in r²SCAN another valley at Z, or a flat stretch of the band, lies within 0.05 eV of their edge, and the model leaves that out.", "Holes, at Z: the conductivity mass is 1.6, and α uses ⟨√m⟩² = 1.7. Summed over the polar modes, α is 2.64, and with a mean phonon of 68 meV the length √(ħ/2mω) is 5.7 Å. That is only a few atomic spacings, so the model's values are rough, and the carrier may well trap itself and hop. The polaron is bound by 187 meV, and its mass is 2.9. By direction and band, the masses run from about 0.90 to 2.8 or more, so one mass stands for them only roughly."]}, "run_times": {"this_property": ["r²SCAN DFPT Γ-point phonons, permittivity and Born charges with their ground state (40 atoms, 24 k-points, further k-points of its own for the field's response): 1.9 min on 16 vCPUs (AMD EPYC).", "r²SCAN single point with band energies, 2 runs (40 atoms, 24 k-points, bands at 49 k-points): 26 to 27 s each on 16 vCPUs (AMD EPYC).", "r²SCAN single point with band energies, 2 runs (40 atoms, 24 k-points, bands at 3 k-points): 15 to 34 s each on 4 vCPUs (AMD EPYC).", "Together these used 48 vCPU-minutes."]}}